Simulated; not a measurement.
{"formula": "YSc3Se6", "space_group": "P2_1/m", "property": "point defect", "of": {"defect": "Sc on Y's site"}, "method": {"name": "HSE06 supercell at one k-point, with the atoms held where r²SCAN left them after a search in PBEsol, and corrected for its size", "program": "VASP 6.6.1, with our DFT code for the band gap and the permittivities, and pydefect 0.10.1 for the correction"}, "notes": ["Charges from +2 to −2 were calculated, in a supercell of 60 atoms whose images lie 11.4 Å apart. There, at one mean-value k-point, away from Γ, VASP relaxed 15 defect structures with PBEsol, and then, with r²SCAN, the best at each charge that the defect held. A relaxation stops, often at its first step in the second functional, once it is predicted to gain under 4 meV more in the first or 8 meV in the second, and that gain is counted. One that runs out of steps may have up to 50 meV left. The size correction (after Kumagai and Oba) uses a static permittivity of 18 to 22 by axis.", "VASP then ran HSE06 on one of the defect's structures and on the perfect cell, with the atoms held. Those are the states that were stable in r²SCAN or might become so, with any other spin that lay lowest in PBEsol but that neither of the two could hold, and the hybrid hasn't tested any other charge. The valence-band top is the perfect cell's highest level, moved by r²SCAN's step from its k-point to the true top, and the gap of 1.2 eV is HSE06's by our DFT code.", "Where Sc has a partly filled d or f shell, its levels are less sure, since its structures and spins come from semilocal functionals, and a hybrid too can misplace such a shell.", "An electron that might trap itself beside it wasn't sought. Only the nearest neighbours are listed, so longer bonds may be left out."], "structure": {"cell": {"a": 11.561, "b": 3.909, "c": 11.381, "beta": 112.37}, "sites": [["Y", "2e", 0.0491, 0.25, 0.2056], ["Sc", "2e", 0.1662, 0.25, 0.5957], ["Sc", "2e", 0.437, 0.25, 0.338], ["Sc", "2e", 0.7058, 0.25, 0.9802], ["Se", "2e", 0.1064, 0.25, 0.9684], ["Se", "2e", 0.3923, 0.25, 0.5616], ["Se", "2e", 0.4534, 0.25, 0.113], ["Se", "2e", 0.7418, 0.25, 0.757], ["Se", "2e", 0.7911, 0.25, 0.2385], ["Se", "2e", 0.9264, 0.25, 0.5878]], "relaxed_in": "r²SCAN", "starting_structure": "a calculated one from the Alexandria database"}, "values": {"host_band_gap_eV": 1.17, "stable_charges": [0], "transition_levels": []}, "ground_state": {"method": "r²SCAN", "program": "our DFT code", "energy_above_hull_meV_per_atom": 38, "magnetic_order": "none"}, "notes_on_the_results": {"notes": ["The defect is neutral at every Fermi level, with no level found in the gap. No positive state was found to be stable in the gap. No negative state was found to be stable in the gap.", "Counting from the valence-band top, the study from r²SCAN's energies, in the same gap, has no level in the gap.", "At a charge of 0, it has 8 Se at 2.75 to 3.06 Å, where Y had 8 Se at 2.87 to 3.14 Å.", "The remaining notes are on the crystal's structure and ground state.", "At its size, the gap in r²SCAN is typically 20 to 40% too narrow, by our tests, and can be under half the real one."], "on_the_method": {"known_error": "This sort of defect wasn't checked systematically, but donors' levels deeper than 0.1 eV were 0.3 eV from measured ones on average, and anion vacancies' 0.5 eV."}}, "run_times": {"this_property": ["Our DFT code, r²SCAN single point (20 atoms, 24 k-points): 44 s on 4 vCPUs (Intel Xeon).", "Our DFT code, HSE06 single point (20 atoms, 48 k-points): 3.9 min on 32 vCPUs (Intel Xeon).", "Our DFT code, r²SCAN single point with band energies (20 atoms, 48 k-points, bands at 4 k-points): 11 s on 16 vCPUs (AMD EPYC).", "Our DFT code, r²SCAN DFPT Γ-point phonons, permittivity and Born charges with their ground state (20 atoms, 90 k-points, further k-points of its own for the field's response): 5.5 min on 16 vCPUs (AMD EPYC).", "pydefect, finite-size charge corrections, 12 runs: 2 to 3 s each on 4 vCPUs, summing to 26 s.", "Its runs, timed or not, include those on the perfect crystal, and the semilocal search for the defect's structures."]}}